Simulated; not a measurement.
{"formula": "AgBiSe2", "space_group": "R-3m", "property": "relaxed structure and formation energy", "method": {"name": "r²SCAN+rVV10", "program": "dft"}, "notes": ["A learned potential took the relaxation's first steps, and DFT finished it. No distortion of lower symmetry was looked for, except any that an order of spins or orbitals brings, so the crystal may be unstable against one.", "The values with spin–orbit coupling rest on a further run, with no atom moved. All the others leave it out. In our tests on four compounds of Pb, formation energies lay 0.12 eV per atom below measured enthalpies on average without the coupling, and 0.03 below with it.", "The hull is built from a list of measured and predicted phases of these elements, in the same method. Most of those were relaxed by a learned potential and then loosely by DFT, which in a few left the potential's cell as it was.", "In our tests the cohesive energies of 22 transition metals missed by 0.4 eV per atom on average, and a compound carries its elements' errors in proportion.", "Without spin–orbit coupling, which lowers free atoms of Tl, Pb, Bi and Po, the cohesive energy is too high.", "A crystal with this formula and space group has been made, but this one began from another, predicted structure, and needn't have the same arrangement of atoms.", "The formation energy is relative to fcc Ag, rhombohedral Bi and trigonal Se.", "r²SCAN+rVV10 puts Cu's and Ag's filled d levels too high, so such a compound's gap is typically 0.6 to 1.1 eV too narrow, and can close.", "With spin–orbit coupling a gap in r²SCAN+rVV10 is usually too narrow, so it needn't be nearer the real one than the gap without."], "values": {"formation_energy_eV_per_atom": -0.18, "energy_above_hull_meV_per_atom": 150, "cohesive_energy_eV_per_atom": 2.96, "band_gap_eV": 1.36, "gap_is_direct": false, "least_direct_gap_eV": 1.81, "density_g_per_cm3": 6.25, "volume_Å3_per_atom": 31.55, "magnetic_order": "none", "formation_energy_with_spin_orbit_eV_per_atom": -0.103, "band_gap_with_spin_orbit_eV": 0.82, "least_direct_gap_with_spin_orbit_eV": 1.29, "dimensions_of_bonding": 3, "is_polar": false, "nearest_neighbours_Å": {"Ag–Se": 2.45, "Bi–Se": 2.92}, "neighbours": {"Ag": "2 Se at 2.45 Å (180° apart)", "Bi": "6 Se at 2.92 Å [BiSe₆ octahedron, angles 87 to 93°]", "Se": "1 Ag at 2.45 Å and 3 Bi at 2.92 Å"}, "lowest_mixture_of_other_formulas": [{"formula": "AgBi3Se5", "space_group": "C2/m", "share_of_atoms": 0.75, "formation_energy_eV_per_atom": -0.386, "structure_is_by_analogy": true}, {"formula": "Ag2Se", "space_group": "P2_12_12_1", "share_of_atoms": 0.25, "formation_energy_eV_per_atom": -0.125, "structure_is_from": "the Materials Project"}], "energy_above_that_mixture_meV_per_atom": 141}, "measured": ["Measured on AgBiSe2 (P-3m1): band gap 0.6 eV (at an unstated temperature).", "Measured on AgBiSe2 (room-temperature phase, hexagonal, P-3m1): density 7.94 g/cm³ (298 K, X-ray).", "Measured on AgBiSe2 (P-3m1): density 7.95 g/cm³ (300 K, X-ray density).", "Measured on AgBiSe2 (P-3m1): formation enthalpy -94.1 kJ/mol, or -0.244 eV/atom (298 K, EMF).", "Measured on AgBiSe2 (P-3m1): formation enthalpy -94.1 kJ/mol (298 K, EMF).", "Measured on AgBiSe2 (P-3m1): volume 24.80 Å³/atom (diffraction)."], "structure": {"cell": {"a": 4.247, "c": 24.24}, "sites": [["Ag", "3a", 0, 0, 0], ["Bi", "3b", 0, 0, 0.5], ["Se", "6c", 0, 0, 0.1009]], "relaxed_in": "r²SCAN+rVV10", "before_relaxation": {"source": "a calculated one from the Alexandria database", "space_group": "R-3m", "cell": {"a": 4.376, "c": 24.199}, "sites": [["Ag", "3a", 0, 0, 0], ["Bi", "3b", 0, 0, 0.5], ["Se", "6c", 0, 0, 0.1025]]}}, "notes_on_the_results": {"notes": ["Through its 6 Se, Bi shares edges with 6 Bi. That count leaves out Ag.", "The crystal lies 150 meV per atom above another structure of this formula, one from the Materials Project in space group R-3m too but with its atoms arranged differently. That structure has a formation energy of −0.330 eV per atom and 24.5 Å³ per atom, and is listed with 4 atoms in its primitive cell. On its own mesh of k-points, that structure's gap is 0.5 eV in r²SCAN+rVV10 (a full calculation, which looks between those k-points, may find it up to 1 eV narrower, or closed).", "No moments survive from a start with parallel spins.", "The band gap is indirect, from a point near k = (0.29, 0.29, 1.5) to a point near k = (0.26, 0, 0.33). The least direct gap lies at a point near k = (0.24, 0, 0.51). Here k is in the reciprocal axes of the conventional cell."], "on_the_method": {"known_error": "On compounds with a large volume per atom in our tests, it missed measured formation enthalpies by 0.06 eV per atom and volumes by 1.7% on average. Its competing phases and elements may have used any of our builds. Put on one zero, their energies agreed within 0.13 meV per atom in nine of ten, but about one magnetic run in fifty ended in another state."}}, "run_times": {"relaxation_and_ground_state": ["The learned potential PET-MAD, first guess at the structure, which DFT may not use (4 atoms): 19 s on 4 vCPUs (Intel Xeon).", "r²SCAN+rVV10 single point, 3 runs (4 atoms): from 6 s (50 k-points) to 11 s (392 k-points) on 4 vCPUs (Intel Xeon), summing to 24 s.", "r²SCAN+rVV10 relaxation (4 atoms, 81 k-points, 5 steps): 11 s on 4 vCPUs (Intel Xeon).", "r²SCAN+rVV10 single point with band energies, 3 runs (4 atoms, 81 k-points): from 6 s (bands at 22 k-points) to 9 s (bands at 38 k-points) on 4 vCPUs (Intel Xeon), summing to 22 s.", "r²SCAN+rVV10+SOC single point with band energies (4 atoms, 50 k-points, bands at 13 k-points): 12 s on 4 vCPUs (Intel Xeon).", "r²SCAN+rVV10+SOC single point with band energies (4 atoms, 50 k-points, with a search for the band edges over many further k-points): 6 s on 16 vCPUs (Intel Xeon).", "Together these used 7.5 vCPU-minutes."]}}